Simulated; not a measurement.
{"formula": "Ta2RuPtSn2", "space_group": "I-42d", "property": "point defect", "of": {"defect": "C on Sn's site"}, "method": {"name": "DD-RSH-CAM supercell at one k-point, with the atoms held where r²SCAN left them after a search in PBEsol, and corrected for its size", "program": "VASP 6.6.1, with our DFT code for the band gap and the permittivities, and pydefect 0.10.1 for the correction"}, "notes": ["Charges from +4 to −2 were calculated, in a supercell of 60 atoms whose images lie 11.6 Å apart. There, at one mean-value k-point, away from Γ, VASP relaxed 24 defect structures with PBEsol, and then, with r²SCAN, the best at each charge that the defect held. A relaxation stops, often at its first step in the second functional, once it is predicted to gain under 4 meV more in the first or 8 meV in the second, and that gain is counted. One that runs out of steps may have up to 50 meV left. The size correction (after Kumagai and Oba) uses a static permittivity of 27 to 28 by axis.", "Each charge's spin was chosen at a k-point that splits degenerate levels, and in PBEsol unless another came close there, so a higher one may be the true one. An electron that might trap itself beside it wasn't sought. Only the nearest neighbours are listed, so longer bonds may be left out.", "The remaining notes are on the crystal's structure and ground state.", "In an intermetallic compound, boride, carbide or silicide of a transition metal, the gap in r²SCAN can be too wide as well as too narrow."], "caution": "Some of these results are doubtful; see the notes after them.", "structure": {"cell": {"a": 6.205, "c": 12.374}, "sites": [["Ta", "8d", 0.2424, 0.25, 0.125], ["Ru", "4a", 0, 0, 0], ["Pt", "4b", 0, 0, 0.5], ["Sn", "8d", 0.7547, 0.25, 0.125]], "relaxed_in": "r²SCAN", "starting_structure": "a calculated one from the Open Quantum Materials Database"}, "values": {"host_band_gap_eV": 1.27, "stable_charges": null, "transition_levels": [{"charges": "+2/+1", "above_valence_band_eV": null, "below_conduction_band_eV": null}, {"charges": "+1/0", "above_valence_band_eV": 0.37, "below_conduction_band_eV": 0.9}, {"charges": "0/-1", "above_valence_band_eV": 1.0, "below_conduction_band_eV": 0.27}, {"charges": "-1/-2", "above_valence_band_eV": null, "below_conduction_band_eV": null}]}, "ground_state": {"method": "r²SCAN", "program": "our DFT code", "energy_above_hull_meV_per_atom": 0, "magnetic_order": "none"}, "notes_on_the_results": {"notes": ["VASP then ran DD-RSH-CAM on seven of the defect's structures and on the perfect cell, with the atoms held. Those are the states that were stable in r²SCAN or might become so, and the hybrid hasn't tested any other charge. The valence-band top is the perfect cell's highest level, moved by r²SCAN's step from its k-point to the true top, and the gap of 1.3 eV is DD-RSH-CAM's by our DFT code. These values leave out spin–orbit coupling, which narrows the ground state's gap by 0.05 eV. DD-RSH-CAM's share of exact exchange falls from 100% at short range to 5% at long range, which is the inverse of the crystal's electronic permittivity, and is half way between at 0.3 Å. Where a band edge is made of d levels whose shell isn't full, DD-RSH-CAM's gap can be far too wide: by 1 to 3 eV in the monoxides from MnO to NiO (Liu et al., 2020, J. Phys.: Condens. Matter 32, 015502). In our tests it is 0.7 eV too wide in TiO₂, whose shell is empty, and in LiCoO₂, whose cobalt has no moment, it is 6.5 eV where HSE06 gives 4.2.", "A carrier is widely spread in the hybrid. In so small a cell its exchange with itself and the size correction then make its level too deep, so that isn't settled.", "As the Fermi level rises through the gap, the defect's charge seems to go from +2 to +1, then 0, then −1, then −2. (+2/+1) isn't settled, and came out 0.28 eV above the valence-band top and 0.99 eV below the conduction-band bottom. (+1/0) lies 0.37 eV above the valence-band top and 0.90 eV below the conduction-band bottom. (0/−1) lies 1.00 eV above the valence-band top and 0.27 eV below the conduction-band bottom. (−1/−2) isn't settled, and came out 1.18 eV above the valence-band top and 0.08 eV below the conduction-band bottom.", "Counting from the valence-band top, the study from r²SCAN's energies, in HSE06's gap of 1.4 eV, has (+4/+2) at 0.16 eV; (+2/0) at 0.31 eV; (0/−1) at 1.12 eV; (−1/−2) at 1.34 eV. That puts (+4/+2) 1.28 eV, (+2/0) 1.14 eV, (0/−1) 0.32 eV and (−1/−2) 0.10 eV below HSE06's conduction-band bottom. Not all of that study's levels are settled.", "At a charge of 0, it has 2 Ru at 2.02 Å and 5 Ta at 2.32 to 3.14 Å, where Sn had 2 Ru at 2.67 Å, 2 Pt at 2.70 Å and 6 Ta at 3.03 to 3.18 Å (of which 1 Ta is now 3.89 Å away and 2 Pt are now 3.25 Å away), and lies 0.8 Å off the site. At a charge of −1, with one unpaired electron and 60% of the atoms' spin on one Ta and one C, it has 2 Ru at 2.05 Å and 5 Ta at 2.17 to 3.18 Å, where Sn had 2 Ru at 2.67 Å, 2 Pt at 2.70 Å and 6 Ta at 3.03 to 3.18 Å (of which 1 Ta is now 4.05 Å away and 2 Pt are now 3.36 Å away), and lies 1.0 Å off the site. At a charge of +1, with one unpaired electron, it has 2 Ru at 1.98 Å and 5 Ta at 2.28 to 3.20 Å, where Sn had 2 Ru at 2.67 Å, 2 Pt at 2.70 Å and 6 Ta at 3.03 to 3.18 Å (of which 1 Ta is now 4.02 Å away and 2 Pt are now 3.28 to 3.32 Å away), and lies 0.9 Å off the site. At a charge of −2, it has 5 Ta at 2.03 to 3.23 Å and 2 Ru at 2.08 Å, where Sn had 2 Ru at 2.67 Å, 2 Pt at 2.70 Å and 6 Ta at 3.03 to 3.18 Å (of which 1 Ta is now 4.22 Å away and 2 Pt are now 3.49 Å away), and lies 1.1 Å off the site. At a charge of +2, with two unpaired electrons, it has 2 Ru at 1.95 Å and 5 Ta at 2.28 to 3.22 Å, where Sn had 2 Ru at 2.67 Å, 2 Pt at 2.70 Å and 6 Ta at 3.03 to 3.18 Å (of which 1 Ta is now 4.03 Å away and 2 Pt are now 3.31 Å away), and lies 0.9 Å off the site.", "At a charge of +2 and −2 a carrier has a wide orbital, which in so small a cell gains up to 0.10 eV too much by exchange with itself, so it may be bound that much less.", "This method has missed carriers that trap themselves on low-spin Co in its oxides, so it may miss one on Pt and Ru here, and a level near a band edge may in truth be deeper. That near the valence-band top, and at so high a charge, (+2/+1) may not lie in the gap at all, given the error of the correction for the cell's size. That near the conduction-band bottom, and at so high a charge, (−1/−2) may not lie in the gap at all, given the error of the correction for the cell's size."], "on_the_method": {"known_error": "This sort of defect wasn't checked systematically, but donors' levels deeper than 0.1 eV were 0.4 eV from measured ones on average, and anion vacancies' 0.2 eV."}}, "run_times": {"this_property": ["Our DFT code, r²SCAN DFPT permittivity and Born charges with their ground state (12 atoms, 5×5×5 k-mesh, further k-points of its own for the field's response): 40 s on 16 vCPUs (AMD EPYC).", "Our DFT code, RPA@r²SCAN dielectric matrix at one q-point with its ground state (12 atoms, 4 k-points, 994 empty bands, 150 eV screening cutoff): 61 s on 16 vCPUs (Intel Xeon).", "Our DFT code, DD-RSH-CAM single point (12 atoms, 75 k-points): 2.0 min on 16 vCPUs (Intel Xeon).", "Our DFT code, DD-RSH-CAM's screened stand-in single point with band energies (12 atoms, 75 k-points, bands at 4 k-points): 3.0 min on 16 vCPUs (Intel Xeon).", "Our DFT code, r²SCAN single point (12 atoms, 36 k-points): 12 s on 4 vCPUs (Intel Xeon).", "Our DFT code, HSE06 single point with band energies (12 atoms, 75 k-points, bands at 4 k-points): 81 s on 16 vCPUs (AMD EPYC).", "Our DFT code, r²SCAN single point with band energies (12 atoms, 75 k-points, bands at 4 k-points): 10 s on 4 vCPUs (Intel Xeon).", "Our DFT code, r²SCAN DFPT Γ-point phonons, permittivity and Born charges with their ground state (12 atoms, 5×5×5 k-mesh, further k-points of its own for the field's response): 80 s on 16 vCPUs (AMD EPYC).", "pydefect, finite-size charge corrections, 35 runs: 2 to 4 s each on 4 vCPUs (AMD EPYC), summing to 86 s.", "Its runs, timed or not, include those on the perfect crystal, and the semilocal search for the defect's structures."]}}